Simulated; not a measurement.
{"formula": "Ag2ZnAuF6", "space_group": "P-1", "property": "effective masses", "method": {"name": "r²SCAN without spin–orbit coupling or phonons, as the bare bands' conductivity masses, averaged over each edge's carriers at 300 K", "program": "The DFT code and BoltzTraP2 26.3.1"}, "notes": ["A carrier's mass is the harmonic mean over directions.", "The distance to the next band is the least at one k-point, among the states within 0.1 eV of the edge.", "Spin–orbit coupling on its heavy atoms can change the masses markedly.", "The moments are held in their order, which a real crystal may have lost at 300 K. Another order, even of nearly the same energy, can halve or double a heavy mass.", "Values are capped at 50 mₑ. A heavier mass is only rough, and the interpolation's noise can make it far too light.", "The remaining notes are on the crystal's structure and ground state.", "r²SCAN can choose the wrong magnetic order, or give one to a crystal that really has none."], "caution": "Some of these results are doubtful; see the notes after them.", "values": {"electron_mass_mₑ": 3.5, "electron_masses_by_direction_mₑ": {"at 15° from [10−1]": 1.4, "at 8° from [101]": 8.6, "at 2° from the normal to the ac plane": "over 50"}, "electron_density_of_states_mass_mₑ": 4.0, "effective_density_of_conduction_states_at_300_K_per_cm3": 2e+20, "distance_to_the_next_conduction_band_of_its_spin_eV": 0.68, "hole_mass_mₑ": 6.9, "hole_masses_by_direction_mₑ": {"at 18° from the normal to the bc plane": 4.1, "at 12° from [111]": 7.8, "at 15° from the normal to the ac plane": 16}, "hole_density_of_states_mass_mₑ": 8.1, "effective_density_of_valence_states_at_300_K_per_cm3": 5.8e+20, "distance_to_the_next_valence_band_of_its_spin_eV": 0.03}, "structure": {"cell": {"a": 5.18, "b": 5.426, "c": 5.809, "alpha": 62.75, "beta": 71.72, "gamma": 88.35}, "sites": [["Ag", "2i", 0.2959, 0.7001, 0.523], ["Zn", "1a", 0, 0, 0], ["Au", "1e", 0.5, 0.5, 0], ["F", "2i", 0.1063, 0.6012, 0.1896], ["F", "2i", 0.2664, 0.0888, 0.6436], ["F", "2i", 0.2835, 0.1303, 0.1119]], "relaxed_in": "r²SCAN", "starting_structure": "a calculated one from the Alexandria database"}, "ground_state": {"method": "r²SCAN", "program": "dft", "energy_above_hull_meV_per_atom": 80, "magnetic_order": "antiferromagnetic"}, "notes_on_the_results": {"notes": ["Electrons: 1.39 mₑ at 15° from [10−1], 8.61 at 8° from [101] and 51 at 2° from the normal to the ac plane, with a harmonic mean of 3.51. Their density-of-states mass, with all bands and valleys, is 3.95 mₑ. At the edge's own wavevector, the next band of its spin lies 0.68 eV higher. Among the states within 0.1 eV of the edge, that vertical distance is no smaller.", "The gap of these bands, 0.87 eV, is well under HSE06's, 2.22, so their edges may be other states than the real ones, or have other shapes.", "The magnetic cell is twice as large as the crystal's primitive cell. That folds the bands, so the next band can be the same one, brought from another wavevector.", "The remaining notes are on the crystal's structure and ground state.", "Without a U, the gap in r²SCAN of a compound with moments on an open d shell can be several times too narrow."], "on_the_method": {"known_error": "We have no test on magnets or on bands as narrow as its electrons' and holes', whose masses depend strongly on the functional, and whose real carriers often hop as small polarons."}}, "run_times": {"this_property": ["r²SCAN single point with band energies, 5 runs (20 atoms, 168 k-points, spin-polarised): from 42 s (bands at 99 k-points) to 1.7 min (bands at 302 k-points) on 16 vCPUs (AMD EPYC), summing to 6.4 min.", "BoltzTraP2, band interpolation and Boltzmann transport (20 atoms, 12 bands, 625 irreducible k-points): 11 s on 4 vCPUs (AMD EPYC).", "Together these used 1.7 vCPU-hours."]}}